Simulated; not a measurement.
{"formula": "Ce2Ni3Os", "space_group": "R-3m", "property": "electric field gradients and quadrupole couplings", "method": {"name": "r²SCAN", "program": "our DFT code", "known_error": "These runs use's own PAW data, which differ from the ground state's."}, "notes": ["The gradients are for atoms at rest. Vzz is the tensor's principal value of largest size. A coupling is the size of eQVzz/h, for the isotope's tabulated quadrupole moment Q (Stone, IAEA, INDC(NDS)-0833, 2021).", "Spin–orbit coupling is left out, which can move the gradients at and beside Ce and Os. In our tests it moved some heavy elements' by next to nothing, and Bi's in Bi₂Se₃ by over half.", "We haven't compared a gradient at Os with measurement, so the known error doesn't cover it.", "The remaining notes are on the crystal's structure and ground state.", "r²SCAN leaves the 4f electron of trivalent Ce at the Fermi level, which can make an insulator a metal. A partly filled 4f shell has several states in r²SCAN, and a calculation can end in one that is up to 0.1 eV per atom above the lowest."], "caution": "Some of these results are doubtful; see the notes after them.", "structure": {"cell": {"a": 5.014, "c": 13.025}, "sites": [["Ce", "6c", 0, 0, 0.3732], ["Ni", "9d", 0.5, 0, 0.5], ["Os", "3a", 0, 0, 0]], "relaxed_in": "r²SCAN", "starting_structure": "a calculated one from the Alexandria database"}, "values": {"sites": {"Ce": {"Vzz_1e21_V_per_m2": null}, "Ni": {"Vzz_1e21_V_per_m2": -3.01, "asymmetry": 0.88, "isotope": "61Ni", "quadrupole_coupling_size_MHz": 11.8, "highest_NQR_line_MHz": 6.6}, "Os": {"Vzz_1e21_V_per_m2": -33.5, "asymmetry": 0.0, "Vzz_axis": "along c", "isotope": "189Os", "quadrupole_coupling_size_MHz": 696, "highest_NQR_line_MHz": 348}}}, "ground_state": {"method": "r²SCAN", "program": "our DFT code", "energy_above_hull_meV_per_atom": 3, "magnetic_order": "none"}, "notes_on_the_results": {"notes": ["In 10²¹ V/m², Vzz comes out as −5.15 (asymmetry 0.00) at Ce. That isn't given as a value, since the f shell may be partly filled, and this calculation can't be relied on for which of its orbitals are filled.", "By Löwdin's projections in our DFT code, Os's d orbitals hold 7.09 electrons, and dxy + dx²−y² − (dxz + dyz)/2 − dz² is +0.17, with z along the axis of Vzz. These counts move charge from anions to cations, so they compare only between sites with like neighbours, and to about 0.03 electron. A positive imbalance makes Vzz more positive, but uneven p orbitals, which aren't counted, often outweigh it.", "The gradient at Ni is less sure than the known error says. In our repeats of gradients over 0.3 × 10²¹ V/m² that passed our other checks, our DFT code's and VASP's sizes differed by over a quarter at 17 of 48 sites of Ni, against 4% of the sites of most other elements.", "At Ni, a coarser mesh of k-points may change the gradient by up to a quarter, or by 0.04 × 10²¹ V/m² where it is small.", "Where the asymmetry is near 1, Vzz's sign and axis say little."]}, "run_times": {"this_property": ["Our DFT code, r²SCAN single point with electric field gradients (6 atoms, 16×16×16 k-mesh): 51 s on 4 vCPUs (Intel Xeon).", "Our DFT code, r²SCAN single point with electric field gradients on a coarser k-mesh as a check (6 atoms, 13×13×13 k-mesh): 27 s on 4 vCPUs (Intel Xeon).", "Our DFT code, r²SCAN single point (6 atoms, 1,024 k-points): 44 s on 4 vCPUs (Intel Xeon).", "Together these used 8.1 vCPU-minutes."]}}